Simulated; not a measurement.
{"formula": "MnGa3", "space_group": "P4_2/mnm", "property": "surface energy and work function", "of": {"face": "(0 0 1)", "termination": "half a plane of Ga, with half a plane of Ga at 0.11 Å and MnGa at 1.74 Å beneath it as cut"}, "method": {"name": "r²SCAN on a slab", "program": "dft", "known_error": "In our r²SCAN tests on four faces of Fe and Ni, work functions were 0.25 to 1.0 eV too low, and Fe's mean surface energy matched measurement; other magnets' are untested."}, "notes": ["The slab was started in the crystal's magnetic order, and no other was tried at the face.", "The surface stress is rough: in our test on one face of a metal, it went from 0.8 to 1.9 N/m with the mesh and the thickness.", "The moments are sizes, for each element's outermost atoms, however deep those lie. Each is within a sphere whose radius is about 0.4 of its atom's shortest bond, so a change in that bond at the face changes the value by that alone.", "The cut isn't flat, but goes round some atoms.", "The cut breaks 25.4 Ga–Ga (2.86 to 2.92 Å) and 15.2 Mn–Ga (2.45 to 2.52 Å) bonds per nm², for the two new faces together.", "The slab is bare and stoichiometric. A learned potential (PET-OMat) chose its cut and starting positions, from which r²SCAN relaxed it. A reconstruction may have been missed, and no other thickness was tried.", "The remaining notes are on the crystal's structure and ground state.", "r²SCAN can give a metal moments that are too large, or that the real one lacks, and can choose the wrong order."], "caution": "Some of these results are doubtful; see the notes after them.", "structure": {"cell": {"a": 6.276, "c": 6.739}, "sites": [["Mn", "4f", 0.1427, 0.1427, 0], ["Ga", "4c", 0, 0.5, 0], ["Ga", "8j", 0.3368, 0.3368, 0.2579]], "relaxed_in": "r²SCAN", "starting_structure": "a calculated one, made by putting other elements into a structure from the Materials Project or the Crystallography Open Database and relaxing it with the learned potential PET-OMat", "slab": {"atoms": 32, "thickness_A": 13.5, "surface_cell": {"a": 6.28, "b": 6.28, "gamma": 90.0}}}, "values": {"surface_energy_J_per_m2": 1.2, "work_function_eV": 4.27, "tensile_surface_stress_averaged_over_directions_N_per_m": 0.5, "outer_atoms_move_out_from_slab_middle_A": {"Ga": -0.88}, "moment_within_spheres_of_topmost_atoms_μB": {"Mn": 3.41}, "their_moment_within_spheres_in_the_crystal_μB": {"Mn": 2.08}}, "ground_state": {"method": "r²SCAN", "program": "dft", "energy_above_hull_meV_per_atom": 66, "magnetic_order": "antiferromagnetic"}, "notes_on_the_results": {"notes": ["Relaxing forms new Ga–Ga bonds of 2.45 Å in place of severed ones.", "It moves Ga atoms by up to 1.5 Å, so the values are of a face that has rearranged, and may no longer end as it was cut.", "The remaining notes are on the crystal's structure and ground state.", "Learned potentials relaxed some other structures of this formula and put them higher, and DFT didn't calculate them, so one may still be lower."]}, "run_times": {"this_property": ["The learned potential PET-OMat, first guess at the structure, which DFT may not use (16 atoms): 10 s on 4 vCPUs (AMD EPYC).", "The learned potential PET-OMat, screening and relaxations of candidate slabs, 3 runs (at most 96 atoms): from 47 s (1 face) to 6.6 min (13 faces) on 16 vCPUs, summing to 8.9 min.", "r²SCAN relaxation in a fixed cell, 5 runs (spin-polarised, cell with vacuum): from 3.6 min (32 atoms, 36 k-points, 10 steps) to 15 min (64 atoms, 16 k-points, 21 steps) on 16 vCPUs (AMD EPYC), summing to 34 min.", "r²SCAN single point, 9 runs (spin-polarised): from 48 s (16 atoms, 810 k-points) to 4.7 min (64 atoms, 36 k-points, cell with vacuum) on 16 vCPUs (AMD EPYC), summing to 23 min.", "Together these used 17 vCPU-hours.", "These runs were for 5 cuts of its faces together."]}}